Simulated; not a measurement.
{"formula": "AgMn(SeO4)2", "space_group": "P-1", "property": "infrared spectrum", "method": {"name": "r²SCAN, from the harmonic vibrations at Γ and the Born charges, with those charges from Berry phases, and with the electronic permittivity in HSE06", "program": "dft", "known_error": "In our tests of r²SCAN on 200 measured infrared and Raman lines of 41 crystals, half of the frequencies were within 1.6% and nine in ten within 7%, soft ones worst, but no intensity was compared with a measurement; none of those tests was on a magnet."}, "notes": ["In our tests HSE06's electronic permittivity was 5% below the measured one in MnO, and 7 to 25% below PBEsol+U's in four oxides.", "By symmetry, the optical modes are 15Ag, seen in Raman spectra alone; and 18Au, seen in infrared spectra alone.", "Only a few kinds of bond are examined in naming a mode's motion, so it may also stretch others.", "The lines are at their harmonic, transverse frequencies, and a negative one is imaginary. Stability away from Γ wasn't calculated. Intensities are areas, averaged over directions and for a mole of the formula as it's written. A relative one has the largest as 100, and is null where symmetry forbids the line. Only the main shares of the kinetic energy are given.", "The remaining notes are on the crystal's structure and ground state.", "r²SCAN can choose the wrong magnetic order, or give one to a crystal that really has none."], "caution": "Some of these results are doubtful; see the notes after them.", "structure": {"cell": {"a": 4.806, "b": 4.879, "c": 7.811, "alpha": 75.79, "beta": 73.01, "gamma": 62.22}, "sites": [["Ag", "1a", 0, 0, 0], ["Mn", "1h", 0.5, 0.5, 0.5], ["Se", "2i", 0.2299, 0.2437, 0.2639], ["O", "2i", 0.1191, 0.4701, 0.6538], ["O", "2i", 0.2207, 0.9021, 0.3282], ["O", "2i", 0.3061, 0.3191, 0.0458], ["O", "2i", 0.4782, 0.7564, 0.6601]], "relaxed_in": "r²SCAN", "starting_structure": "a calculated one from the Alexandria database"}, "values": {"infrared_active_lines": 18, "strongest_line_cm-1": null, "as_calculated_for_the_unstable_structure": {"strongest_line_cm-1": 755, "its_intensity_km_per_mol": 1953, "total_intensity_km_per_mol": 7263, "highest_polar_longitudinal_frequency_cm-1": 952, "lines": [{"frequency_cm-1": -48, "symmetry": "Au", "relative_intensity": 3, "raman_active": false, "kinetic_energy": "Ag 68%, O 19%"}, {"frequency_cm-1": 17, "symmetry": "Au", "relative_intensity": 2, "raman_active": false, "kinetic_energy": "Ag 74%"}, {"frequency_cm-1": 63, "symmetry": "Au", "relative_intensity": 3, "raman_active": false, "kinetic_energy": "Ag 76%"}, {"frequency_cm-1": 91, "symmetry": "Au", "relative_intensity": 1, "raman_active": false, "kinetic_energy": "O 87%", "motion": "turns SeO₄ groups"}, {"frequency_cm-1": 111, "symmetry": "Ag", "relative_intensity": null, "raman_active": true, "kinetic_energy": "Se 55%, O 45%", "motion": "shifts SeO₄ groups"}, {"frequency_cm-1": 119, "symmetry": "Au", "relative_intensity": 1, "raman_active": false, "kinetic_energy": "O 92%", "motion": "turns SeO₄ groups"}, {"frequency_cm-1": 126, "symmetry": "Ag", "relative_intensity": null, "raman_active": true, "kinetic_energy": "O 65%, Se 35%", "motion": "shifts SeO₄ groups"}, {"frequency_cm-1": 147, "symmetry": "Ag", "relative_intensity": null, "raman_active": true, "kinetic_energy": "O 65%, Se 35%"}, {"frequency_cm-1": 169, "symmetry": "Ag", "relative_intensity": null, "raman_active": true, "kinetic_energy": "O 58%, Se 42%", "motion": "shifts SeO₄ groups"}, {"frequency_cm-1": 194, "symmetry": "Ag", "relative_intensity": null, "raman_active": true, "kinetic_energy": "O 92%", "motion": "turns SeO₄ groups"}, {"frequency_cm-1": 211, "symmetry": "Au", "relative_intensity": 12, "raman_active": false, "kinetic_energy": "Mn 72%, O 22%"}, {"frequency_cm-1": 241, "symmetry": "Au", "relative_intensity": 6, "raman_active": false, "kinetic_energy": "O 73%, Mn 26%", "motion": "turns SeO₄ groups"}, {"frequency_cm-1": 273, "symmetry": "Au", "relative_intensity": 17, "raman_active": false, "kinetic_energy": "O 63%, Mn 35%"}, {"frequency_cm-1": 299, "symmetry": "Au", "relative_intensity": 3, "raman_active": false, "kinetic_energy": "O 67%, Mn 26%", "motion": "bends SeO₄ groups"}, {"frequency_cm-1": 311, "symmetry": "Ag", "relative_intensity": null, "raman_active": true, "kinetic_energy": "O 95%", "motion": "turns SeO₄ groups"}, {"frequency_cm-1": 326, "symmetry": "Au", "relative_intensity": 10, "raman_active": false, "kinetic_energy": "O 74%, Se 18%", "motion": "bends SeO₄ groups"}, {"frequency_cm-1": 337, "symmetry": "Ag", "relative_intensity": null, "raman_active": true, "kinetic_energy": "O 90%", "motion": "bends SeO₄ groups"}, {"frequency_cm-1": 347, "symmetry": "Au", "relative_intensity": 9, "raman_active": false, "kinetic_energy": "O 54%, Se 29%, Mn 17%", "motion": "bends SeO₄ groups"}, {"frequency_cm-1": 349, "symmetry": "Ag", "relative_intensity": null, "raman_active": true, "kinetic_energy": "O 91%", "motion": "bends SeO₄ groups"}, {"frequency_cm-1": 376, "symmetry": "Au", "relative_intensity": 24, "raman_active": false, "kinetic_energy": "O 66%, Se 24%", "motion": "bends SeO₄ groups"}, {"frequency_cm-1": 399, "symmetry": "Ag", "relative_intensity": null, "raman_active": true, "kinetic_energy": "O 83%, Se 17%", "motion": "bends SeO₄ groups"}, {"frequency_cm-1": 433, "symmetry": "Ag", "relative_intensity": null, "raman_active": true, "kinetic_energy": "O 89%", "motion": "bends SeO₄ groups"}, {"frequency_cm-1": 460, "symmetry": "Ag", "relative_intensity": null, "raman_active": true, "kinetic_energy": "O 85%", "motion": "bends SeO₄ groups"}, {"frequency_cm-1": 481, "symmetry": "Au", "relative_intensity": 22, "raman_active": false, "kinetic_energy": "O 63%, Mn 29%", "motion": "stretches Mn–O"}, {"frequency_cm-1": 507, "symmetry": "Au", "relative_intensity": 22, "raman_active": false, "kinetic_energy": "O 66%, Mn 19%", "motion": "bends SeO₄ groups"}, {"frequency_cm-1": 724, "symmetry": "Ag", "relative_intensity": null, "raman_active": true, "kinetic_energy": "O 83%, Se 17%", "motion": "stretches Se–O antisymmetrically"}, {"frequency_cm-1": 755, "symmetry": "Au", "relative_intensity": 100, "raman_active": false, "kinetic_energy": "O 86%", "motion": "stretches Se–O antisymmetrically"}, {"frequency_cm-1": 789, "symmetry": "Au", "relative_intensity": 74, "raman_active": false, "kinetic_energy": "O 89%", "motion": "stretches Se–O"}, {"frequency_cm-1": 827, "symmetry": "Ag", "relative_intensity": null, "raman_active": true, "kinetic_energy": "O 91%", "motion": "stretches Se–O"}, {"frequency_cm-1": 860, "symmetry": "Au", "relative_intensity": 32, "raman_active": false, "kinetic_energy": "O 88%", "motion": "stretches Se–O"}, {"frequency_cm-1": 861, "symmetry": "Ag", "relative_intensity": null, "raman_active": true, "kinetic_energy": "O 90%", "motion": "stretches Se–O"}, {"frequency_cm-1": 904, "symmetry": "Au", "relative_intensity": 32, "raman_active": false, "kinetic_energy": "O 82%, Se 17%", "motion": "stretches Se–O antisymmetrically"}, {"frequency_cm-1": 942, "symmetry": "Ag", "relative_intensity": null, "raman_active": true, "kinetic_energy": "O 78%, Se 22%", "motion": "stretches Se–O antisymmetrically"}]}}, "ground_state": {"method": "r²SCAN", "program": "dft", "energy_above_hull_meV_per_atom": 94, "magnetic_order": "antiferromagnetic"}, "notes_on_the_results": {"notes": ["No line or strength counts as a value, since the structure is unstable.", "The Born charges, as means over directions and each element's atoms, are 1.52 for Ag, 3.66 for Mn, 4.03 for Se and −1.65 for O. A line's dipole needn't follow from the mean Born charges, since their principal values run from −3.47 to −0.86 for O.", "An imaginary frequency means that in r²SCAN the crystal would distort along that vibration. Moving the atoms along the vibration at 48i cm⁻¹ would lower the space group to P1.", "The remaining notes are on the crystal's structure and ground state.", "The crystal's relaxation began in space group R-3 with 12 atoms in the primitive cell, and didn't keep that symmetry.", "Without a U, the gap in r²SCAN of a compound with moments on an open d shell can be several times too narrow."]}, "run_times": {"this_property": ["r²SCAN finite-difference Γ-point phonons with their ground state (24 atoms, 84 k-points, spin-polarised): 23 min on 16 vCPUs (Intel Xeon).", "r²SCAN single point with Berry-phase polarisation, 37 runs (24 atoms, 200 k-points, spin-polarised): 40 s to 4.9 min each on 16 vCPUs (Intel Xeon), summing to 74 min.", "HSE06 single point (24 atoms, 36 k-points, spin-polarised): 2.1 min on 16 vCPUs (Intel Xeon).", "HSE06 DFPT permittivity and Born charges with their ground state (24 atoms, 36 k-points, further k-points of its own for the field's response, spin-polarised): 12 min on 32 vCPUs (Intel Xeon).", "Together these used 33 vCPU-hours."]}}